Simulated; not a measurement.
{"formula": "Rb2AcUTe4", "space_group": "P2/m", "property": "effective masses", "method": {"name": "r²SCAN+rVV10 without spin–orbit coupling or phonons, as the bare bands' conductivity masses, averaged over each edge's carriers at 300 K", "program": "The DFT code and BoltzTraP2 26.3.1"}, "notes": ["A carrier's mass is the harmonic mean over directions.", "The distance to the next band is the least at one k-point, among the states within 0.1 eV of the edge.", "A density-of-states mass is that of one band with both spins which would hold as many carriers.", "The moments are held in their order, which a real crystal may have lost at 300 K. Another order, even of nearly the same energy, can halve or double a heavy mass.", "Values are capped at 50 mₑ. A heavier mass is only rough, and the interpolation's noise can make it far too light.", "In reality an actinide's 5f bands are much changed by spin–orbit coupling and by correlation, which are left out, so the figures for any edge that is made of them are only a rough guide.", "Coordinates of k are in the reciprocal axes of the conventional cell.", "The remaining notes are on the crystal's structure and ground state.", "A partly filled 5f shell has several states in r²SCAN, and a calculation can end in one that is up to 0.1 eV per atom above the lowest, with another gap and another ranking of the magnetic orders.", "The ground state's moments on uranium are the spins alone, without the orbital moments that spin–orbit coupling brings. The real moments on uranium, and their order, may be quite different, or they may vanish.", "The ground state's two gaps alone don't show whether spin–orbit coupling has inverted the bands.", "With spin–orbit coupling a gap in r²SCAN+rVV10 is usually too narrow, unless the bands are inverted, so it needn't be nearer the real one than the gap without.", "r²SCAN+rVV10 can choose the wrong magnetic order, or give one to a crystal that really has none."], "caution": "Some of these results are doubtful; see the notes after them.", "values": {"electron_mass_mₑ": 0.53, "electron_masses_by_direction_mₑ": {"along b": 0.42, "at 8° from a": 0.49, "at 8° from the normal to the ab plane": 0.78}, "electron_density_of_states_mass_mₑ": 0.46, "effective_density_of_conduction_states_at_300_K_per_cm3": 7.8e+18, "conduction_bottom_at": "zone-boundary point k = (0.5, 0.5, −0.5)", "distance_to_the_next_conduction_band_of_its_spin_eV": 0.03, "distance_to_the_conduction_bottom_of_the_other_spin_eV": 0.24, "hole_mass_mₑ": 4.6, "hole_masses_by_direction_mₑ": {"along b": 2.1, "at 3° from a": 6.2, "at 3° from the normal to the ab plane": "over 50"}, "hole_density_of_states_mass_mₑ": 2.6, "effective_density_of_valence_states_at_300_K_per_cm3": 1e+20, "valence_top_at": "zone-boundary point k = (0.5, 0.5, −0.5)", "distance_to_the_next_valence_band_of_its_spin_eV": 0.04, "distance_to_the_valence_top_of_the_other_spin_eV": 1.52}, "structure": {"cell": {"a": 8.217, "b": 4.742, "c": 8.874, "beta": 107.96}, "sites": [["Rb", "1a", 0, 0, 0], ["Rb", "1e", 0.5, 0.5, 0], ["Ac", "1f", 0, 0.5, 0.5], ["U", "1g", 0.5, 0, 0.5], ["Te", "2m", 0.2483, 0, 0.7149], ["Te", "2n", 0.2733, 0.5, 0.2906]], "relaxed_in": "r²SCAN+rVV10", "starting_structure": "a calculated one from the Alexandria database"}, "ground_state": {"method": "r²SCAN+rVV10", "program": "dft", "energy_above_hull_meV_per_atom": 7, "magnetic_order": "ferromagnetic", "kind_of_order_is_decided_in_this_method": false}, "notes_on_the_results": {"notes": ["Spin–orbit coupling, which is left out, takes much of r²SCAN+rVV10's gap, so the real masses may be far from these, and even several times lighter.", "Holes, whose edge lies at the zone-boundary point k = (0.5, 0.5, −0.5): 2.09 mₑ along b, 6.20 at 3° from a and 55 at 3° from the normal to the ab plane, with a harmonic mean of 4.57. Their density-of-states mass, that of one band with both spins which would hold as many carriers as all their valleys do, is 2.56 mₑ. At the edge's own wavevector, the next band of its spin lies 0.14 eV lower. Among the states within 0.1 eV of the edge, that vertical distance falls to about 0.04 eV. The other spin's edge lies about 1.52 eV lower.", "The gap of these bands, 0.46 eV, is well under HSE06's, 1.37, so their edges may be other states than the real ones, or have other shapes.", "The remaining notes are on the crystal's structure and ground state.", "The magnetic order is undecided, since the lowest states are too close to rank with confidence.", "The gap depends on the order: in r²SCAN+rVV10 and on the same k-points, another state, with opposed spins and no net moment, has a gap that is 0.10 eV wider.", "The magnetic order is in doubt, since the runs that ranked the orders may have filled the orbitals differently.", "In r²SCAN+rVV10, a gap as narrow as this crystal's is often half the real one, or less."], "on_the_method": {"known_error": "We have no test on magnets or on bands as narrow as its holes', whose masses depend strongly on the functional, and whose real carriers often hop as small polarons."}}, "run_times": {"this_property": ["r²SCAN+rVV10 single point with band energies, 6 runs (8 atoms, 128 k-points, spin-polarised): from 3.5 min (bands at 320 k-points) to 5.5 min (bands at 52 k-points) on 16 vCPUs, summing to 26 min.", "BoltzTraP2, band interpolation and Boltzmann transport (8 atoms, 7 bands, 808 irreducible k-points): 29 s on 4 vCPUs (AMD EPYC).", "Together these used 6.9 vCPU-hours."]}}